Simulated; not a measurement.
{"formula": "Ag9Au2Sb", "space_group": "P4/mmm", "property": "Bader charges", "method": {"name": "r²SCAN, with Bader's analysis of the density", "program": "our DFT code", "known_error": "In our tests on over 100 crystals, our DFT code's and VASP's mean charges of an element differed by 0.01 e in the median, and by about 0.3 e at most, in perchlorates, where our DFT code's match a calculation with all the electrons."}, "notes": ["Sites are numbered by element in the order of the structure's list, and are given only where an element's atoms differ by 0.05 e or more.", "A Bader charge is not an oxidation state: in a salt it's usually smaller, and in an alloy it also counts how the atoms share the space.", "Our own script averages the atoms' charges, and gives any maximum of the density on a bond between two like atoms of a non-metal or metalloid to those atoms.", "Electrons between the atoms, as in an electride, count as an atom's unless the density has a maximum there.", "The values leave out spin–orbit coupling."], "structure": {"cell": {"a": 4.169, "c": 12.413}, "sites": [["Ag", "1a", 0, 0, 0], ["Ag", "2e", 0, 0.5, 0.5], ["Ag", "2g", 0, 0, 0.338], ["Ag", "4i", 0, 0.5, 0.1762], ["Au", "2h", 0.5, 0.5, 0.3391], ["Sb", "1c", 0.5, 0.5, 0]], "relaxed_in": "r²SCAN", "starting_structure": "a calculated one from the Alexandria database"}, "values": {"mean_charges_e": {"Ag": 0.08, "Au": -0.36, "Sb": 0.0}, "charges_of_unlike_sites_e": {"Ag1": 0.0, "Ag2": 0.12, "Ag3": 0.11, "Ag4": 0.06}, "mean_basin_volumes_Å3": {"Ag": 17.0, "Au": 20.1, "Sb": 22.6}}, "ground_state": {"method": "r²SCAN", "program": "our DFT code", "energy_above_hull_meV_per_atom": 24, "magnetic_order": "none"}, "run_times": {"this_property": ["Our DFT code, r²SCAN single point with Bader charges (12 atoms, 392 k-points): 37 s on 4 vCPUs (AMD EPYC)."]}}